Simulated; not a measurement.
{"formula": "CuAlTe2", "space_group": "I-42d", "property": "core-level shift in X-ray photoemission", "of": {"line": "Te 3d", "reference": "NiTe₂, in space group 164"}, "method": {"name": "r²SCAN without spin–orbit coupling, with a core electron taken out of one atom in a supercell of 64 atoms, and the valence electrons relaxed (ΔSCF). Our own script subtracts the reference crystal's result", "program": "VASP 6.6.1, with our DFT code and pydefect 0.10.1 for a charged supercell's images", "known_error": "In our tests on 31 lines of mostly covalent crystals with a gap and no oxygen or halogen, it missed the measured shifts by 0.3 eV on average, usually too high, and by about 0.9 in diamond, AlN and ZnS, while in ionic oxides most shifts were about 1 eV too high."}, "notes": ["The hole leaves the supercell charged. The screening part includes a correction of +0.20 eV for its periodic images, with the electrons' permittivity of 8.5 to 8.6 that our DFT code gives in r²SCAN.", "Counted from the valence band's top, as the known error's measurements of such crystals are too, a shift tells as much of that top as of the atom's charge. Counted from the Fermi level, as most spectra are, the line would lie higher by up to that top's real distance from the conduction band. The top is r²SCAN's, whose error differs between kinds of state, so a small shift between two crystals with unlike tops may be the functional's.", "If the valence band's top is mainly of the p states of Te, spin–orbit coupling would raise it, and the shift with it, by tenths of an eV.", "A positive shift is a higher binding energy than the reference's. The initial-state part is from the level's depth in the ground state, and the screening part is positive where the hole is screened less well than in the reference. Satellites, vibrations and surfaces are left out.", "The level's depth is from the crystal's own cell, and the screening part from two runs of the supercell with the same settings, with the hole and without. There the hole's atom is a species of its own, and the others may have softer PAW files.", "The reference was calculated at its measured structure.", "The remaining notes are on the crystal's structure and ground state.", "r²SCAN+rVV10 puts Cu's and Ag's filled d levels too high, so such a compound's gap is typically 0.6 to 1.1 eV too narrow, and can close.", "With spin–orbit coupling a gap in r²SCAN+rVV10 is usually too narrow, so it needn't be nearer the real one than the gap without."], "values": {"binding_energy_from_the_valence_band_top_eV": 572.98, "binding_energy_shift_eV": 0.36, "initial_state_part_eV": -0.69, "screening_part_eV": 1.05, "counted_from": "the valence band's top", "reference_counted_from": "the Fermi level"}, "structure": {"cell": {"a": 6.014, "c": 11.955}, "sites": [["Cu", "4a", 0, 0, 0], ["Al", "4b", 0, 0, 0.5], ["Te", "8d", 0.2408, 0.25, 0.125]], "relaxed_in": "r²SCAN+rVV10", "starting_structure": "a calculated one from the Materials Project"}, "ground_state": {"method": "r²SCAN+rVV10", "program": "our DFT code", "energy_above_hull_meV_per_atom": 0, "magnetic_order": "none"}, "run_times": {"this_property": ["Our DFT code, r²SCAN DFPT permittivity and Born charges with their ground state (8 atoms, 5×5×5 k-mesh, 7×7×7 k-mesh for the density and further k-points of its own for the field's response): 38 s on 16 vCPUs (AMD EPYC).", "pydefect, image-charge correction: 2 s on 4 vCPUs (AMD EPYC).", "Its runs, timed or not, include those on its reference."]}}